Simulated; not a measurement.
{"formula": "Na3PtSc3O8", "space_group": "R-3m", "property": "effective masses", "method": {"name": "r²SCAN without spin–orbit coupling or phonons, as the bare bands' conductivity masses, averaged over each edge's carriers at 300 K", "program": "The DFT code and BoltzTraP2 26.3.1", "known_error": "We have no test on the edges of a gap that may lie between d levels, whose masses depend strongly on the functional."}, "notes": ["A carrier's mass is the harmonic mean over directions.", "The distance to the next band is the least at one k-point, among the states within 0.1 eV of the edge.", "Spin–orbit coupling on its heavy atoms can change the masses markedly.", "Coordinates of k are in the reciprocal axes of the conventional cell.", "The remaining notes are on the crystal's structure and ground state.", "In our tests on compounds of Rh, Ir, Pd, Pt or Au with oxygen or a halogen, the gap in r²SCAN was typically 30 to 50% narrower than HSE06's, which may itself be too wide.", "With spin–orbit coupling a gap in r²SCAN is usually too narrow, so it needn't be nearer the real one than the gap without."], "structure": {"cell": {"a": 6.255, "c": 16.279}, "sites": [["Na", "9d", 0.5, 0, 0.5], ["Pt", "3a", 0, 0, 0], ["Sc", "9e", 0.5, 0, 0], ["O", "6c", 0, 0, 0.2666], ["O", "18h", 0.1613, 0.8387, 0.0666]], "relaxed_in": "r²SCAN", "starting_structure": "a calculated one from the Alexandria database"}, "values": {"electron_mass_mₑ": 0.94, "electron_masses_by_direction_mₑ": {"in the ab plane": 0.78, "along c": 1.7}, "electron_density_of_states_mass_mₑ": 2.0, "effective_density_of_conduction_states_at_300_K_per_cm3": 7.1e+19, "conduction_bottom_at": "zone-boundary point k = (0, 0.5, 1)", "distance_to_the_next_conduction_band_eV": 0.86, "hole_mass_mₑ": 2.6, "hole_masses_by_direction_mₑ": {"in the ab plane": 1.9, "along c": 13}, "hole_density_of_states_mass_mₑ": 6.5, "effective_density_of_valence_states_at_300_K_per_cm3": 4.1e+20, "valence_top_at": "zone-boundary point k = (0, 0.5, 1)", "distance_to_the_next_valence_band_eV": 0.08}, "ground_state": {"method": "r²SCAN", "program": "dft", "energy_above_hull_meV_per_atom": 16, "magnetic_order": "none"}, "run_times": {"this_property": ["r²SCAN single point with band energies (15 atoms, 4×4×4 k-mesh, bands at 44 k-points): 12 s on 4 vCPUs (Intel Xeon).", "r²SCAN single point with band energies, 4 runs (15 atoms, 4×4×4 k-mesh): from 7 s (bands at 320 k-points) to 13 s (bands at 232 k-points) on 16 vCPUs, summing to 41 s.", "BoltzTraP2, band interpolation and Boltzmann transport (15 atoms, 4 bands, 485 irreducible k-points): 4 s on 4 vCPUs (AMD EPYC).", "Together these used 12 vCPU-minutes."]}}